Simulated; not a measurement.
{"formula": "C3H3O3N3", "space_group": "C2/c", "property": "band gap", "method": {"name": "HSE06, without phonons or spin–orbit coupling, but for the values that name the coupling", "program": "dft", "known_error": "In our tests on crystals of molecules or rare-gas atoms, HSE06's gap was 2 to 4.6 eV narrower than our G₀W₀'s and 3.8 narrower than one measured band gap, though 0.3 above one edge of absorption."}, "notes": ["HSE06's band edges were sought on its k-mesh, at points where the ground state's bands lie at or near their edges, and where its own levels pointed to a narrower gap. So a place that symmetry doesn't fix is usually taken from those bands, and is only rough.", "Coordinates of k are in the reciprocal axes of the conventional cell."], "values": {"band_gap_eV": 6.55, "gap_type": "direct", "valence_top_at": "near k = (0, 0.58, 0)", "conduction_bottom_at": "near k = (0, 0.58, 0)", "least_direct_gap_eV": 6.55, "band_gap_with_spin_orbit_eV": 6.55}, "structure": {"cell": {"a": 7.588, "b": 6.718, "c": 8.958, "beta": 89.24}, "sites": [["C", "4e", 0, 0.0841, 0.25], ["C", "8f", 0.1001, 0.397, 0.3545], ["H", "4e", 0, 0.6438, 0.25], ["H", "8f", 0.17, 0.1178, 0.4273], ["O", "4e", 0, 0.9026, 0.25], ["O", "8f", 0.1878, 0.4903, 0.4445], ["N", "4e", 0, 0.4913, 0.25], ["N", "8f", 0.095, 0.1934, 0.3501]], "relaxed_in": "r²SCAN+rVV10", "starting_structure": "a measured one from the Crystallography Open Database"}, "ground_state": {"method": "r²SCAN+rVV10", "program": "dft", "energy_above_hull_meV_per_atom": 0, "band_gap_eV": 5.25, "magnetic_order": "none"}, "notes_on_the_results": {"notes": ["Spin–orbit coupling doesn't change the gap in r²SCAN on this structure, and so is taken not to change HSE06's.", "The remaining notes are on the crystal's structure and ground state.", "Its volume ends 6% smaller than in the measured structure from which it began. The calculation leaves out thermal and zero-point expansion."]}, "run_times": {"this_property": ["HSE06 single point with band energies (24 atoms, 30 k-points, bands at 7 k-points): 13 s on 16 vCPUs (AMD EPYC).", "r²SCAN single point (24 atoms, 48 k-points): 8 s on 4 vCPUs (AMD EPYC).", "r²SCAN single point (24 atoms, 192 k-points): 6 s on 16 vCPUs (AMD EPYC).", "r²SCAN single point with band energies, 2 runs (24 atoms, 48 k-points): 5 s (bands at 31 k-points) and 9 s (bands at 89 k-points) on 16 vCPUs (AMD EPYC).", "r²SCAN single point with band energies (24 atoms, 48 k-points, bands at 15 k-points): 11 s on 4 vCPUs (AMD EPYC).", "r²SCAN+SOC single point with band energies (24 atoms, 48 k-points, with a search for the band edges over many further k-points): 11 s on 16 vCPUs (AMD EPYC).", "Together these used 13 vCPU-minutes.", "Of these, the runs added for a study of the band edges with spin–orbit coupling (methods run: r²SCAN, r²SCAN+SOC) used 9.5 vCPU-minutes.", "A calculation may also rest on runs that weren't added for it."]}}